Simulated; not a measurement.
{"formula": "Cu2NiSnS4", "space_group": "C2", "property": "Mössbauer parameters", "of": {"nucleus": "119Sn"}, "method": {"name": "r²SCAN", "program": "dft", "known_error": "In our tests its isomer shifts missed 27 measured ones by 0.12 mm/s on average, and its splittings were typically a quarter off, and too large for tin(II)."}, "notes": ["The parameters are for atoms at rest. Velocities are for the γ ray of 23.87 keV. The splitting has the sign of eQVzz, for the excited level's tabulated quadrupole moment Q of −132 mb (Stone, IAEA, INDC(NDS)-0833, 2021).", "The hyperfine field rests on the calculated magnetic order, leaves out its orbital and dipolar parts, and isn't given as a value. At Sb in Pd₂MnSb it was 15% too large (Phys. Rev. C 13, OSTI 7362589).", "The isomer shift is against CaSnO₃ or SnO₂, from the density at the nucleus by a straight line that is fitted to the measured shifts of 27 sites. How well it ranks similar crystals hasn't been tested.", "Spin–orbit coupling is left out, which can move the gradients at and beside Sn. In our tests it moved some heavy elements' by next to nothing, and Bi's in Bi₂Se₃ by over half.", "The gradients are those of the magnetic state, whose order, uneven filling of the orbitals or slight distortion can give a site a gradient or an asymmetry that the structure's symmetry forbids.", "The remaining notes are on the crystal's structure and ground state.", "Without a U, r²SCAN can turn an insulating sulfide or selenide with moments into a metal, as r²SCAN did GaV₄S₈ in our tests, though most such metals had no gap in HSE06 either.", "r²SCAN can give a metal moments that are too large, or that the real one lacks, and can choose the wrong order."], "values": {"sites": {"Sn": {"isomer_shift_mm_per_s": 1.73, "quadrupole_splitting_mm_per_s": -0.17, "Vzz_1e21_V_per_m2": 2.03, "asymmetry": 0.46, "Vzz_axis": "at 42° to its shortest bond (to S)", "contact_hyperfine_field_T": null}}}, "structure": {"cell": {"a": 11.862, "b": 5.249, "c": 5.423, "beta": 115.25}, "sites": [["Cu", "4c", 0.2463, 0, 0.2382], ["Ni", "2a", 0, 0.5341, 0], ["Sn", "2b", 0, 0.0143, 0.5], ["S", "4c", 0.1272, 0.2725, 0.8998], ["S", "4c", 0.1348, 0.7337, 0.3816]], "relaxed_in": "r²SCAN", "starting_structure": "a calculated one from the Alexandria database"}, "ground_state": {"method": "r²SCAN", "program": "dft", "energy_above_hull_meV_per_atom": 18, "magnetic_order": "antiferromagnetic"}, "notes_on_the_results": {"notes": ["At Sn the calculation gives a contact hyperfine field of zero.", "By Löwdin's projections, Sn's valence shell holds 1.27 s and 1.96 p electrons, of which the p orbital along the axis of Vzz holds 0.64 electrons, and the two across it 0.66 each on average. These counts move charge from anions to cations, so they compare only between sites with like neighbours, and to about 0.03 electron. In our tests an imbalance of under 0.2 electron followed the gradient poorly. In a few test crystals an s electron was worth about +3.6 mm/s of shift, and a p electron −0.4.", "The remaining notes are on the crystal's structure and ground state.", "The crystal's relaxation began in space group I-42m with 8 atoms in the primitive cell, and didn't keep that symmetry."]}, "run_times": {"this_property": ["r²SCAN single point with electric field gradients, 2 runs (16 atoms, spin-polarised): 2.3 min (320 k-points) and 5.8 min (675 k-points) on 16 vCPUs (Intel Xeon).", "r²SCAN single point (16 atoms, 320 k-points, spin-polarised): 4.0 min on 16 vCPUs (Intel Xeon).", "Together these used 3.2 vCPU-hours."]}}